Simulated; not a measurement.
{"formula": "La3Ir7Ga2", "space_group": "R-3m", "property": "electric field gradients and quadrupole couplings", "method": {"name": "r²SCAN", "program": "dft", "known_error": "These runs use's own PAW data, which differ from the ground state's."}, "notes": ["The gradients are for atoms at rest. Vzz is the tensor's principal value of largest size. A coupling is the size of eQVzz/h, for the isotope's tabulated quadrupole moment Q (Stone, IAEA, INDC(NDS)-0833, 2021). A site's number counts its element's sites in the structure's order.", "Spin–orbit coupling is left out, which can move the gradients at and beside Ir. In our tests it moved some heavy elements' by next to nothing, and Bi's in Bi₂Se₃ by over half."], "caution": "Some of these results are doubtful; see the notes after them.", "structure": {"cell": {"a": 5.549, "c": 24.749}, "sites": [["La", "3a", 0, 0, 0], ["La", "6c", 0, 0, 0.1406], ["Ir", "3b", 0, 0, 0.5], ["Ir", "18h", 0.1646, 0.8354, 0.2527], ["Ga", "6c", 0, 0, 0.3353]], "relaxed_in": "r²SCAN", "starting_structure": "a calculated one from the Alexandria database"}, "values": {"sites": {"La1": {"Vzz_1e21_V_per_m2": 12.7, "asymmetry": 0.0, "isotope": "139La", "quadrupole_coupling_size_MHz": 63.3, "highest_NQR_line_MHz": 13.6}, "La2": {"Vzz_1e21_V_per_m2": 0.5, "asymmetry": 0.0, "isotope": "139La", "quadrupole_coupling_size_MHz": 2.48, "highest_NQR_line_MHz": 0.532}, "Ir1": {"Vzz_1e21_V_per_m2": -20.0, "asymmetry": 0.0, "Vzz_axis": "along c", "isotope": "191Ir", "quadrupole_coupling_size_MHz": 395, "highest_NQR_line_MHz": 197}, "Ir2": {"Vzz_1e21_V_per_m2": -21.1, "asymmetry": 0.16, "Vzz_axis": "at 55° to its shortest bond (to Ga)", "isotope": "191Ir", "quadrupole_coupling_size_MHz": 415, "highest_NQR_line_MHz": 209}, "Ga": {"Vzz_1e21_V_per_m2": -9.63, "asymmetry": 0.0, "isotope": "69Ga", "quadrupole_coupling_size_MHz": 39.8, "highest_NQR_line_MHz": 19.9}}}, "ground_state": {"method": "r²SCAN", "program": "dft", "energy_above_hull_meV_per_atom": 0, "magnetic_order": "none"}, "notes_on_the_results": {"notes": ["By Löwdin's projections in the DFT code, Ir1's d orbitals hold 7.85 electrons, and dxy + dx²−y² − (dxz + dyz)/2 − dz² is +0.26, with z along the axis of Vzz; Ir2's d orbitals hold 8.01 electrons, and dxy + dx²−y² − (dxz + dyz)/2 − dz² is +0.22, with z along the axis of Vzz. These counts move charge from anions to cations, so they compare only between sites with like neighbours, and to about 0.03 electron. A positive imbalance makes Vzz more positive, but uneven p orbitals, which aren't counted, often outweigh it.", "The gradient at Ir1 and Ir2 is less sure than the known error says.", "At La1, La2 and Ga, a coarser mesh of k-points may change the gradient by up to a quarter, or by 0.04 × 10²¹ V/m² where it is small."]}, "run_times": {"this_property": ["r²SCAN single point with electric field gradients (12 atoms, 864 k-points): 1.9 min on 4 vCPUs (Intel Xeon).", "r²SCAN single point with electric field gradients on a coarser k-mesh as a check (12 atoms, 450 k-points): 62 s on 4 vCPUs (Intel Xeon).", "r²SCAN single point (12 atoms, 450 k-points): 40 s on 4 vCPUs (AMD EPYC).", "Together these used 14 vCPU-minutes."]}}